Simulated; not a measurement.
{"formula": "NaNbO3", "space_group": "Pbcm", "property": "an insulator's band gap by Slater's half-occupation idea, a semilocal stand-in for GW", "method": {"name": "the DFT-1/2 method, starting from the crystal as relaxed in r²SCAN", "program": "VASP 6.6.1; Quantum ESPRESSO 7.5 for the free atoms' tabulated potentials", "run_in": "PBEsol-1/2", "in_general": "Ferreira, Marques and Teles's method (2008) adds to PBEsol the change in an atom's potential on losing half an electron, cut off to give the widest gap. It is self-consistent, without spin–orbit coupling. Against Tran and Blaha's measured gaps (2017), ours average 0.3 eV too wide for 32 semiconductors (at worst 1.0), and too narrow for five wide-gap oxides (0.5), seven wide-gap halides (1.0), and copper(I) oxide and halides (0.9). Quantum ESPRESSO's atomic code gives that change in the potential, and VASP the levels. Our own scripts trim the change, add it to the PAW data, choose the shells and radii, and find the band edges.", "caveats": ["Its base functional and its rule for d shells were kept here partly because the alternatives overshot measured gaps further, and this crystal may have been among those compared."]}, "values": {"band_gap_in_PBEsol-1/2_in_eV": 4.17, "excess_of_the_least_direct_gap_over_the_band_gap_in_PBEsol-1/2_in_eV": 0}, "structure": {"cell": {"a": 5.503, "b": 5.579, "c": 15.452}, "sites": [["Na", "4c", 0.2582, 0.25, 0], ["Na", "4d", 0.2598, 0.2034, 0.25], ["Nb", "8e", 0.2438, 0.724, 0.1252], ["O", "4c", 0.6827, 0.25, 0], ["O", "4d", 0.1812, 0.7752, 0.25], ["O", "8e", 0.0411, 0.0449, 0.1079], ["O", "8e", 0.4579, 0.0337, 0.6428]], "relaxed_in": "r²SCAN", "starting_structure": "a measured one from the Crystallography Open Database"}, "notes_on_the_results": {"notes": ["Band gap in PBEsol-1/2, by VASP, on the structure that r²SCAN gave: 4.17 eV, direct, at Γ.", "In plain PBEsol, the valence top's projection on the atoms' orbitals is 98% O p. Half an electron was taken from O 2p.", "The radius was scanned on a coarser k-mesh, where plain PBEsol gives a gap of 2.44 eV. With O 2p's potential cut off at 1.24, 1.45 and 1.70 Å, the gap is 4.03, 4.16 and 3.75 eV, so 1.39 Å was taken, at the peak of a curve through those.", "With the correction, the projection is 99% O p at the valence top, and 93% Nb d at the conduction bottom.", "Band gap in r²SCAN itself, by our DFT code in the ground state: 2.91 eV, direct, at Γ."]}, "run_times": {"this_calculation": ["VASP, PBEsol-1/2 ground state and band-edge search, with the coarser runs that choose the correction (40 atoms, 18 k-points): 47 min on 16 vCPUs (AMD EPYC)."]}}